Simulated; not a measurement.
{"formula": "Cs5BiMo4O16", "space_group": "C2/c", "property": "effective masses", "method": {"name": "r²SCAN without spin–orbit coupling or phonons, as the bare bands' conductivity masses, averaged over each edge's carriers at 300 K", "program": "The DFT code and BoltzTraP2 26.3.1"}, "notes": ["A carrier's mass is the harmonic mean over directions.", "The distance to the next band is the least at one k-point, among the states within 0.1 eV of the edge.", "Spin–orbit coupling on its heavy atoms can change the masses markedly.", "Values are capped at 50 mₑ. A heavier mass is only rough, and the interpolation's noise can make it far too light.", "Coordinates of k are in the reciprocal axes of the conventional cell.", "The remaining notes are on the crystal's structure and ground state.", "With spin–orbit coupling a gap in r²SCAN is usually too narrow, so it needn't be nearer the real one than the gap without."], "caution": "Some of these results are doubtful; see the notes after them.", "structure": {"cell": {"a": 8.393, "b": 25.449, "c": 10.475, "beta": 109.98}, "sites": [["Cs", "4e", 0, 0.0606, 0.25], ["Cs", "8f", 0.1106, 0.4405, 0.9434], ["Cs", "8f", 0.121, 0.1879, 0.948], ["Bi", "4e", 0, 0.3043, 0.25], ["Mo", "8f", 0.2094, 0.3122, 0.6386], ["Mo", "8f", 0.2247, 0.0725, 0.6468], ["O", "8f", 0.0027, 0.0753, 0.5799], ["O", "8f", 0.0268, 0.31, 0.4829], ["O", "8f", 0.1084, 0.1792, 0.4024], ["O", "8f", 0.1918, 0.363, 0.7453], ["O", "8f", 0.1893, 0.3658, 0.2648], ["O", "8f", 0.1996, 0.4388, 0.4862], ["O", "8f", 0.2119, 0.4809, 0.2419], ["O", "8f", 0.2284, 0.2511, 0.727]], "relaxed_in": "r²SCAN", "starting_structure": "a calculated one from the Materials Project"}, "values": {"electron_mass_mₑ": 3.1, "electron_masses_by_direction_mₑ": {"along [101]": 1.2, "at 15° from [10−1]": 8.4, "along b": "over 50"}, "electron_density_of_states_mass_mₑ": 4.5, "effective_density_of_conduction_states_at_300_K_per_cm3": 2.4e+20, "conduction_bottom_at": "zone-boundary point k = (0.5, 0.5, −0.5)", "distance_to_the_next_conduction_band_eV": 0.0, "hole_mass_mₑ": 5.6, "hole_masses_by_direction_mₑ": {"at 2° from a": 2.5, "at 2° from the normal to the ab plane": 7.6, "along b": "over 50"}, "hole_density_of_states_mass_mₑ": 6.4, "effective_density_of_valence_states_at_300_K_per_cm3": 4.1e+20, "valence_top_at": "zone-boundary point k = (0.5, 0.5, −0.5)", "distance_to_the_next_valence_band_eV": 0.0}, "ground_state": {"method": "r²SCAN", "program": "dft", "energy_above_hull_meV_per_atom": 0, "magnetic_order": "none"}, "notes_on_the_results": {"notes": ["Electrons, whose edge lies at the zone-boundary point k = (0.5, 0.5, −0.5): 1.20 mₑ along [101], 8.38 at 15° from [10−1] and 75 along b, with a harmonic mean of 3.10. Their density-of-states mass, with all bands and valleys, is 4.51 mₑ. At the edge's own wavevector, the next band lies 0.16 eV higher. Among the states within 0.1 eV of the edge, that vertical distance falls to zero.", "Holes, whose edge lies at the zone-boundary point k = (0.5, 0.5, −0.5): 2.51 mₑ at 2° from a, 7.57 at 2° from the normal to the ab plane and 360 along b, with a harmonic mean of 5.63. Their density-of-states mass, with all bands and valleys, is 6.45 mₑ. At the edge's own wavevector, the next band lies 0.17 eV lower. Among the states within 0.1 eV of the edge, that vertical distance falls to zero.", "With spin–orbit coupling the conduction bottom is at Γ, so the electrons' masses may differ from these.", "The remaining notes are on the crystal's structure and ground state.", "The ground state's band edges weren't searched for again with spin–orbit coupling, so its gap with that may be too wide.", "Without spin–orbit coupling, a wide gap in r²SCAN of an oxide of Bi is typically within about 10% of the measured edge of absorption."], "on_the_method": {"known_error": "We have no test on bands as narrow as its electrons' and holes', whose masses depend strongly on the functional, and whose real carriers often hop as small polarons."}}, "run_times": {"this_property": ["r²SCAN single point with band energies, 6 runs (52 atoms, 10 k-points): from 13 s (bands at 2 k-points) to 3.4 min (bands at 320 k-points) on 16 vCPUs (AMD EPYC), summing to 11 min.", "BoltzTraP2, band interpolation and Boltzmann transport (52 atoms, 14 bands, 386 irreducible k-points): 5 s on 4 vCPUs (AMD EPYC).", "Together these used 2.8 vCPU-hours."]}}